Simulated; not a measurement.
{"material": "P4₁2₁2 SiO₂(101) on monolayer HfSe₂, which rearranged", "what": "A dielectric film's permittivity, and the inverse capacitance of its ideal interface, calculated in r²SCAN+rVV10", "check_against_measurements": "The interface capacitance from this method failed its check against measurements, so it is only an ideal, abrupt interface's and shouldn't be taken for a real device's. On six measured capacitors it did worse than guessing, being about 60 m²/F too low for two of amorphous Al₂O₃, for which sapphire stood in, and from 7 too low to 9 too high for the others. The permittivities were far better than guessing, but also missed the bars that were set beforehand: the static one through a few crystals with soft modes, and the electronic one narrowly.", "cell": {"method": "Both lattices are from r²SCAN+rVV10 in VASP, and the channel is strained to fit the film. This is the pair's smallest fit, whose faces needn't be those that would grow. The learned potential PET-MAD, with D3's dispersion, relaxed 32 placings and chose the endings and how the two lie, on a thicker channel that was then cut to one layer. r²SCAN+rVV10 in our DFT code then relaxed the stack to 0.01 eV/Å, within any symmetry that it nearly had, and with the channel's furthest plane of atoms held where that potential left it. The DFT runs have no spin. It wasn't searched for unstable modes, and nothing tests whether the two would react.", "film": {"bulk_lattice_lengths_A": [4.954, 4.954, 6.855], "atoms": 144, "thickness_between_outer_atoms_A": 23.6, "plane_at_the_interface_before_relaxing": "2 O"}, "channel": {"bulk_lattice_lengths_A": [3.755, 3.755, 6.19], "atoms": 21, "thickness_between_outer_atoms_A": 4.1, "plane_at_the_interface_before_relaxing": "7 Se", "strain_in_the_plane": "−0.3% and −1.7%"}, "shortest_distance_across": "1.96 Å, from the channel's Hf to the film's O"}, "warnings": ["The film meets the channel with a bare cut of its crystal, whose atoms lack neighbours. A real, passivated face may lie further off, and each Å of vacuum adds 11.3 m²/F.", "Some of these results are doubtful; see the notes after them."], "definitions": "The permittivity is along the film's normal. For a film of thickness t, 1/C per area is t/(ε ε₀) plus this one interface's inverse capacitance, and a capacitor's other interface adds its own. t counts from where the film would begin if all its atoms had the density of its middle, and each Å by which that plane is moved into the film adds 11.29/ε m²/F. A negative value only means that the film acts thinner than t. The added oxide thickness is the same quantity in Å of SiO₂. The channel's quantum capacitance is left out, and is a further term in series, which can be far larger. Here t counts from 0.79 Å above the channel's highest atom. Our DFT code's own output counts t from the input's dielectric_boundary, midway between the two sides, so it prints another value.", "with_relaxed_ions": {"method": "r²SCAN+rVV10, on 4×4 k-points with 0.026 eV of Fermi–Dirac smearing. A charged sheet over the film draws in 3×10¹² electrons per cm², and the values come from a straight line through the potential's change in the film. The ions relax in its field, at 0 K, with the film free along its normal and in shear but clamped in its plane. Constant forces cancel those that the first relaxation left.", "program": "Our DFT code (PAW, 500 eV)", "known_error": "The permittivity was a median of 4% from measurements at room temperature, on 39 crystals, but four of the five measured above 30 came out 18 to 110% too high. The inverse capacitance failed its check, and in trials on about 40 stacks a thicker film, a tighter relaxation or an electrode's finer k-mesh moved it by up to 0.8 m²/F, but for one that then fell into another structure.", "warnings": ["Some of these results are doubtful; see the notes after them."], "errors_from_the_lines_bend_and_any_leak_alone": {"permittivity": 0.09, "inverse_capacitance_m2_per_F": 0.7}, "static_permittivity": 4.05, "inverse_interface_capacitance_m2_per_F": -0.3, "added_oxide_thickness_A": -0.1, "notes_on_the_results": {"warnings": ["The gate stack's results may be inaccurate because the permittivity varies by 2.1% near the middle of the film. Use a thicker film of one material."]}}, "with_frozen_ions": {"method": "r²SCAN+rVV10, on 4×4 k-points with 0.026 eV of Fermi–Dirac smearing. A charged sheet over the film draws in 3×10¹² electrons per cm², and the values come from a straight line through the potential's change in the film. The ions are frozen.", "program": "Our DFT code (PAW, 500 eV)", "known_error": "The permittivity was 5% too high on average, against 36 measured crystals. This inverse capacitance wasn't compared with measurements. A k-mesh twice as fine moved it by up to 0.3 m²/F on ten electrodes. VASP repeated it within 0.5 on five of the six stacks that had a value in both codes.", "errors_from_the_lines_bend_and_any_leak_alone": {"permittivity": 0.02, "inverse_capacitance_m2_per_F": 0.6}, "electronic_permittivity": 2.24, "inverse_interface_capacitance_m2_per_F": 2.4, "added_oxide_thickness_A": 0.8}, "bulk_crystal": {"method": "The dielectric response of the film's bulk crystal in r²SCAN+rVV10, along the film's normal, at 0 K and in a fixed cell", "program": "our DFT code", "known_error": "Against measurements, the electronic value was 5% too high on average (41 crystals). The static one was a median of 5% off (43), but up to 60% too high where a mode is soft, and over three times too high in rutile.", "pressure_at_this_lattice_GPa": -0.6, "static_permittivity": 4.01, "electronic_permittivity": 2.25}, "structure": {"about": "As relaxed above. The first 144 atoms are the film's.", "cell_in_the_plane_A": [[4.954, 8.458], [-4.954, 8.458]], "symbols": "O Si O O Si O O Si O O Si O O Si O O Si O O Si O O Si O O Si O O Si O O Si O O Si O O Si O O Si O O Si O O Si O O Si O O Si O O Si O O Si O O Si O O Si O O Si O O Si O O Si O O Si O O Si O O Si O O Si O O Si O O Si O O Si O O Si O O Si O O Si O O Si O O Si O O Si O O Si O O Si O O Si O O Si O O Si O O Si O O Si O O Si O O Si O O Si O Se Hf Se Se Hf Se Se Hf Se Se Hf Se Se Hf Se Se Hf Se Se Hf Se", "positions_A": "-0.53 10.87 34.10; -0.50 12.01 33.07; -0.88 13.61 33.48; 1.00 3.78 32.41; 1.45 8.37 33.16; 0.05 16.13 33.00; 2.55 7.36 33.68; -1.18 15.03 32.88; -1.49 11.71 31.74; -3.07 9.68 32.54; -2.98 11.16 31.75; -1.61 15.04 31.33; 1.46 2.28 30.29; -1.59 14.89 29.72; 2.80 7.81 29.10; -0.09 6.14 29.14; 0.83 2.22 28.82; -0.54 9.91 28.96; -3.01 9.95 27.89; -1.70 9.07 28.22; -2.59 13.70 29.28; 0.49 3.70 28.27; 1.01 5.21 28.40; 3.69 8.43 26.70; 1.31 5.77 26.91; -0.63 9.06 25.41; -0.60 10.67 25.43; -4.15 8.55 25.12; 1.36 5.14 25.41; -0.14 13.21 24.97; 2.35 3.87 25.32; -1.15 11.99 24.69; 3.27 8.51 24.10; 1.94 6.25 24.40; 1.81 7.82 24.05; -1.29 11.75 23.10; 1.11 7.98 22.61; -0.99 11.56 21.53; -1.14 12.97 20.76; 0.48 2.76 21.37; 0.84 7.44 21.12; -0.67 15.52 21.38; 1.84 6.21 20.81; 3.41 6.04 20.48; -2.02 10.48 20.91; -4.00 8.87 20.18; -3.52 10.41 20.33; -1.25 14.91 18.95; 1.39 2.64 18.88; -1.36 14.49 17.41; 4.03 7.27 16.46; -0.38 6.20 16.34; 0.99 2.36 17.34; -0.27 9.70 17.40; -2.65 10.46 16.47; -1.49 9.32 16.41; 2.07 5.60 17.12; 0.33 3.69 16.69; 0.83 5.14 16.21; -0.89 9.17 14.93; 1.28 5.13 14.67; -0.95 9.02 13.33; -1.48 10.42 12.73; -4.37 8.95 12.91; 0.75 4.97 13.16; -0.95 12.94 12.29; 1.49 3.68 12.50; -1.99 11.74 12.01; 3.03 8.01 12.93; 1.13 6.28 12.32; 1.65 7.79 12.11; -3.44 7.70 10.73; -0.53 2.41 34.16; -0.47 3.56 33.13; -0.83 5.16 33.55; 0.98 12.26 32.35; -3.50 8.34 33.15; 0.05 7.70 33.03; -2.41 7.33 33.66; -1.15 6.56 32.91; 3.49 11.74 31.81; 1.88 9.70 32.53; 2.00 11.19 31.75; -1.53 6.52 31.34; 1.59 10.77 30.25; -1.55 6.43 29.73; -2.11 7.84 29.19; -0.09 14.60 29.19; 0.85 10.71 28.84; -0.55 1.39 28.82; 1.89 9.94 27.85; 3.20 9.03 28.12; -2.58 5.27 29.27; 0.51 12.18 28.27; 1.00 13.70 28.42; -1.12 8.47 26.83; 1.26 14.29 26.93; 4.23 9.03 25.30; 4.25 10.64 25.37; 0.87 8.53 25.14; 1.34 13.65 25.44; -0.13 4.72 24.98; 2.34 12.39 25.39; -1.21 3.55 24.70; -1.63 8.53 24.26; 1.92 14.75 24.41; -3.10 7.88 24.11; -1.41 3.39 23.11; -3.57 8.15 22.61; -1.08 3.13 21.56; -1.45 4.44 20.70; 0.51 11.01 21.32; -4.11 7.61 21.20; -0.67 6.94 20.90; -3.22 6.37 20.67; -1.74 5.94 20.21; 3.00 10.35 21.01; 1.14 8.68 20.13; 1.53 10.24 20.34; -1.67 5.97 18.61; 1.54 10.89 18.86; -1.80 6.40 17.06; -2.19 7.96 16.94; -0.36 13.25 17.16; 1.23 10.28 17.40; -0.10 1.17 17.33; 2.28 9.11 17.00; 3.77 8.87 16.42; -2.93 5.55 16.29; 1.40 11.47 16.32; 0.83 12.96 16.10; 3.92 9.45 14.92; 0.17 13.03 14.64; 4.00 9.24 13.33; 3.51 10.59 12.59; 0.52 8.77 12.73; 0.42 13.30 13.07; -0.84 4.65 13.13; 1.62 12.35 12.55; -1.78 3.65 12.25; -1.98 7.85 12.93; 0.80 14.83 12.88; -3.48 7.72 12.32; 1.97 8.06 10.56; -3.26 9.71 6.92; 0.40 3.18 8.27; -0.45 1.10 9.76; 3.94 7.60 6.71; 2.34 8.68 8.74; 1.38 5.73 9.11; -2.71 6.14 6.57; -3.76 7.72 8.79; -0.06 13.96 9.49; -0.19 11.94 6.37; -1.66 13.78 7.43; -2.39 11.18 9.82; 3.25 10.93 6.85; 1.71 12.50 8.11; 0.88 10.64 9.74; 0.69 8.69 6.31; -0.93 9.96 7.99; -1.07 7.75 9.32; 1.11 4.55 6.00; -0.24 6.53 7.18; -1.38 4.38 10.10"}, "notes_on_the_results": {"warnings": ["The channel's bonds have changed by 0.27 Å rms since it was joined, so it may no longer have the named structure."]}, "run_times": ["structure search with the learned potential PET-MAD and D3 (186 atoms): 491 s on 16 vCPUs (AMD EPYC).", "r²SCAN+rVV10 relaxation of the stack in our DFT code (165 atoms): 1,258 s on 32 vCPUs (AMD EPYC).", "r²SCAN+rVV10 gating of the stack with frozen ions in our DFT code (165 atoms): 478 s on 32 vCPUs (AMD EPYC).", "r²SCAN+rVV10 gating of the stack with relaxed ions in our DFT code (165 atoms): 6,791 s on 60 vCPUs (Intel Xeon).", "r²SCAN+rVV10 dielectric response of the bulk crystal in our DFT code (12 atoms): 39 s on 16 vCPUs (AMD EPYC)."]}